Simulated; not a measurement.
{"formula": "Ga2SbP", "space_group": "I-42d", "property": "point defect", "of": {"defect": "O on Sb's site"}, "method": {"name": "DD-RSH-CAM supercell at one k-point, with the atoms held where r²SCAN left them after a search in PBEsol, and corrected for its size", "program": "Our DFT code for the hybrid's energies, with VASP 6.6.1 for the search and the defect's orbitals, our DFT code for the band gap and the permittivities, and pydefect 0.10.1 for the correction", "known_error": "Seventeen donors' levels were 0.19 eV from measured ones on average, but the six deeper than 0.1 eV were 0.4 off and the worst 1.7. Those checks against measurement, and any on this hybrid's levels in the notes, took its energies from VASP, and weren't repeated with our DFT code's, which are used here."}, "notes": ["Only the nearest neighbours are listed, so longer bonds may be left out.", "The remaining notes are on the crystal's structure and ground state.", "The gap in r²SCAN is typically 20 to 30% too narrow, by our tests.", "With spin–orbit coupling a gap in r²SCAN is usually too narrow, so it needn't be nearer the real one than the gap without."], "caution": "Some of these results are doubtful; see the notes after them.", "structure": {"cell": {"a": 5.795, "c": 11.494}, "sites": [["Ga", "8d", 0.2872, 0.25, 0.125], ["Sb", "4a", 0, 0, 0], ["P", "4b", 0, 0, 0.5]], "relaxed_in": "r²SCAN", "starting_structure": "a calculated one from the Alexandria database"}, "values": {"host_band_gap_eV": 1.63, "stable_charges": [1, -1], "transition_levels": [{"charges": "+1/-1", "above_valence_band_eV": 0.71, "below_conduction_band_eV": 0.92}]}, "ground_state": {"method": "r²SCAN", "program": "our DFT code", "energy_above_hull_meV_per_atom": 37, "magnetic_order": "none"}, "notes_on_the_results": {"notes": ["Charges from +1 to −3 were calculated, in a supercell of 48 atoms whose images lie 10.8 Å apart. There, at one mean-value k-point, away from Γ, VASP relaxed 19 defect structures with PBEsol, and then, with r²SCAN, the best at each charge that the defect held. A relaxation stops, often at its first step in the second functional, once it is predicted to gain under 4 meV more in the first or 8 meV in the second, and that gain is counted. One that runs out of steps may have up to 50 meV left. The size correction (after Kumagai and Oba) uses a static permittivity of 14.0.", "VASP then ran DD-RSH-CAM on five of the defect's structures and on the perfect cell, with the atoms held. Those are the states that were stable in r²SCAN or might become so, and the hybrid hasn't tested any other charge. The valence-band top is the perfect cell's highest level, moved by r²SCAN's step from its k-point to the true top, and the gap of 1.6 eV is DD-RSH-CAM's by our DFT code. These values leave out spin–orbit coupling, which narrows the ground state's gap by 0.10 eV. DD-RSH-CAM's share of exact exchange falls from 100% at short range to 8% at long range, which is the inverse of the crystal's electronic permittivity, and is half way between at 0.4 Å. Our DFT code then ran each of VASP's DD-RSH-CAM supercells again, with its own PAW files, starting from VASP's spins, and sought no other spin. The hybrid's energies and forces, the potentials for its size corrections and the perfect cell's levels are all our DFT code's. VASP's runs give only the shapes and heights of the defect's orbitals, which decide whether a state counts, and the atoms' shares of the spin.", "As the Fermi level rises through the gap, the defect's charge goes from +1 to −1. (+1/−1) lies 0.71 eV above the valence-band top and 0.92 eV below the conduction-band bottom. It takes more than one electron at once (negative U), and there the charge 0 lies 0.14 eV higher.", "Counting from the valence-band top, the study from r²SCAN's energies, in HSE06's gap of 1.6 eV, has (+1/−1) at 0.62 eV; (−1/−2) at 1.55 eV. That puts (+1/−1) 0.98 eV and (−1/−2) 0.05 eV below HSE06's conduction-band bottom. Not all of that study's levels are settled.", "At a charge of +1, it has 3 Ga at 2.02 to 2.06 Å, where Sb had 4 Ga at 2.63 Å (of which 1 Ga is now 3.66 Å away), and lies 0.6 Å off the site. At a charge of −1, it has 3 Ga at 1.97 to 2.05 Å, where Sb had 4 Ga at 2.63 Å (of which 1 Ga is now 3.25 Å away), and lies 0.7 Å off the site, and one Ga atom has moved 1.5 Å towards the defect's site."]}, "run_times": {"this_property": ["Our DFT code, r²SCAN DFPT permittivity and Born charges with their ground state (8 atoms, 147 k-points, 9×9×9 k-mesh for the density and further k-points of its own for the field's response): 57 s on 16 vCPUs (AMD EPYC).", "Our DFT code, RPA@r²SCAN dielectric matrix at one q-point with its ground state (8 atoms, 4 k-points, 805 empty bands, 150 eV screening cutoff): 17 s on 16 vCPUs (Intel Xeon).", "Our DFT code, DD-RSH-CAM single point (8 atoms, 75 k-points): 33 s on 16 vCPUs (Intel Xeon).", "Our DFT code, DD-RSH-CAM's screened stand-in single point with band energies (8 atoms, 75 k-points, bands at 3 k-points): 66 s on 16 vCPUs (Intel Xeon).", "Our DFT code, r²SCAN single point (8 atoms, 75 k-points): 10 s on 4 vCPUs (Intel Xeon Platinum 8259CL).", "Our DFT code, HSE06 single point with band energies (8 atoms, 75 k-points, bands at 3 k-points): 62 s on 16 vCPUs (Intel Xeon).", "Our DFT code, r²SCAN single point with band energies (8 atoms, 5×5×5 k-mesh, bands at 4 k-points): 13 s on 4 vCPUs (Intel Xeon Platinum 8259CL).", "Our DFT code, r²SCAN DFPT Γ-point phonons, permittivity and Born charges with their ground state (8 atoms, 147 k-points, 9×9×9 k-mesh for the density and further k-points of its own for the field's response): 66 s on 16 vCPUs (AMD EPYC).", "pydefect, finite-size charge corrections, 23 runs: 2 to 4 s each on 4 vCPUs (Intel Xeon), summing to 57 s.", "pydefect, finite-size charge corrections, 4 runs: 2 to 3 s each on 16 vCPUs, summing to 10 s.", "Our DFT code, DD-RSH-CAM single point of a supercell, 6 runs (48 atoms, 1 k-point): from 2.3 min to 14 min (spin-polarised) on 4 vCPUs (Intel Xeon), summing to 36 min.", "Its runs, timed or not, include those on the perfect crystal, and the semilocal search for the defect's structures."]}}